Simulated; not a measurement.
{"formula": "SrPd6Pt6", "space_group": "Immm", "property": "relaxed structure and formation energy", "method": {"name": "r²SCAN", "program": "dft", "known_error": "On alloys and other crystals with few anions or none in our tests, it missed measured formation enthalpies by 0.05 eV per atom and volumes by 1.5% on average. Its competing phases and elements may have used any of our builds. Put on one zero, their energies agreed within 0.13 meV per atom in nine of ten, but about one magnetic run in fifty ended in another state."}, "notes": ["A learned potential took the relaxation's first steps, and DFT finished it. No distortion of lower symmetry was looked for, except any that an order of spins or orbitals brings, so the crystal may be unstable against one.", "The values with spin–orbit coupling rest on a further run, with no atom moved. All the others leave it out.", "The hull is built from a list of measured and predicted phases of these elements, in the same method. Most of those were relaxed by a learned potential and then loosely by DFT, which in a few left the potential's cell as it was.", "In our tests the cohesive energies of 22 transition metals missed by 0.4 eV per atom on average, and a compound carries its elements' errors in proportion.", "The states at the Fermi level are averaged over about 0.1 eV.", "A label such as Pd1 counts that element's sites, in the structure's order.", "The formation energy is relative to fcc Sr (ferromagnetic in r²SCAN, unlike the real metal; the moments lower that metal by about 8 meV per Sr atom), fcc Pd (ferromagnetic in r²SCAN, unlike the real metal; the moments lower that metal by about 10 meV per Pd atom) and fcc Pt.", "Our list of phases has no other structure of this formula, so none was compared."], "values": {"formation_energy_eV_per_atom": -0.244, "energy_above_hull_meV_per_atom": 43, "cohesive_energy_eV_per_atom": 4.9, "band_gap_eV": 0.0, "states_at_fermi_level_per_eV_per_atom": 1.15, "unenhanced_sommerfeld_coefficient_mJ_per_K2_per_mol_of_atoms": 2.72, "density_g_per_cm3": 14.39, "volume_Å3_per_atom": 16.84, "magnetic_order": "none", "formation_energy_with_spin_orbit_eV_per_atom": -0.243, "band_gap_with_spin_orbit_eV": 0.0, "states_at_fermi_level_with_spin_orbit_per_eV_per_atom": 1.07, "dimensions_of_bonding": 3, "is_polar": false, "nearest_neighbours_Å": {"Pt–Pt": 2.64, "Pd–Pt": 2.65, "Pd–Pd": 2.71, "Sr–Pd": 3.17}, "neighbours": {"Sr": "8 Pd (2 at 3.17, 2 at 3.19 and 4 at 3.25 Å) and 12 Pt (4 at 3.38 and 8 at 3.47 Å)", "Pd1": "7 Pd (1 at 2.71, 2 at 3.00 and 4 at 3.28 Å), 6 Pt (4 at 2.79 and 2 at 2.86 Å) and 1 Sr at 3.17 Å", "Pd2": "7 Pd (1 at 2.73, 2 at 2.96 and 4 at 3.28 Å), 6 Pt (4 at 2.78 and 2 at 2.79 Å) and 1 Sr at 3.19 Å", "Pd3": "6 Pt (4 at 2.65 and 2 at 2.81 Å), 4 Pd (2 at 2.96 and 2 at 3.00 Å) and 2 Sr at 3.25 Å [distorted icosahedron]", "Pt1": "4 Pt at 2.64 Å, 6 Pd (2 at 2.79, 2 at 2.81 and 2 at 2.86 Å) and 2 Sr at 3.38 Å [distorted icosahedron]", "Pt2": "4 Pt (2 at 2.64 and 2 at 2.66 Å), 6 Pd (2 at 2.65, 2 at 2.78 and 2 at 2.79 Å) and 2 Sr at 3.47 Å [icosahedron]"}, "lowest_mixture_of_other_formulas": [{"formula": "Pd3Pt", "space_group": "Cmmm", "share_of_atoms": 0.538, "formation_energy_eV_per_atom": -0.026, "structure_is_by_analogy": true}, {"formula": "SrPdPt4", "space_group": "P-6m2", "share_of_atoms": 0.346, "formation_energy_eV_per_atom": -0.59, "structure_is_by_analogy": true}, {"formula": "SrPt5", "space_group": "P6/mmm", "share_of_atoms": 0.115, "formation_energy_eV_per_atom": -0.601, "structure_is_from": "the Materials Project"}], "energy_above_that_mixture_meV_per_atom": 43}, "structure": {"cell": {"a": 5.31, "b": 9.043, "c": 9.118}, "sites": [["Sr", "2a", 0, 0, 0], ["Pd", "4g", 0, 0.3503, 0], ["Pd", "4i", 0, 0, 0.3502], ["Pd", "4j", 0.5, 0, 0.2064], ["Pt", "4h", 0, 0.2687, 0.5], ["Pt", "8k", 0.25, 0.25, 0.25]], "relaxed_in": "r²SCAN", "before_relaxation": {"source": "a calculated one from the Alexandria database", "space_group": "Immm", "cell": {"a": 5.344, "b": 9.153, "c": 9.193}, "sites": [["Sr", "2a", 0, 0, 0], ["Pd", "4g", 0, 0.3501, 0], ["Pd", "4i", 0, 0, 0.3503], ["Pd", "4j", 0.5, 0, 0.2079], ["Pt", "4h", 0, 0.2688, 0.5], ["Pt", "8k", 0.25, 0.25, 0.25]]}}, "notes_on_the_results": {"notes": ["No lower state came from starting with parallel or opposed spins."]}, "run_times": {"relaxation_and_ground_state": ["The learned potential PET-MAD, first guess at the structure, which DFT may not use (13 atoms): 16 s on 4 vCPUs (AMD EPYC).", "r²SCAN single point, 15 runs (13 atoms): from 12 s (160 k-points, light settings) to 37 s (160 k-points, spin-polarised, light settings) on 4 vCPUs, summing to 6.4 min.", "r²SCAN single point, 4 runs (13 atoms): from 13 s (384 k-points) to 29 s (160 k-points, spin-polarised, light settings) on 16 vCPUs (AMD EPYC), summing to 77 s.", "r²SCAN relaxation (13 atoms, 160 k-points, 6 steps): 11 s on 16 vCPUs (AMD EPYC).", "r²SCAN single point with band energies (13 atoms, 256 k-points, bands at 228 k-points): 17 s on 16 vCPUs (AMD EPYC).", "r²SCAN single point with density of states (13 atoms, 144 k-points, 1,152-point k-mesh for the density of states): 16 s on 16 vCPUs (AMD EPYC).", "r²SCAN+SOC single point with density of states (13 atoms, 144 k-points, 1,152-point k-mesh for the density of states): 65 s on 16 vCPUs (AMD EPYC).", "Together these used 76 vCPU-minutes."]}}